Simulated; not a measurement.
{"formula": "BaNiS2", "space_group": "Cmcm", "property": "electric field gradients and quadrupole couplings", "method": {"name": "r²SCAN", "program": "our DFT code", "known_error": "In our tests on 74 crystals, 83 quadrupole couplings of various elements lay typically 10% from the measured ones, and within 25% four times in five, though small ones can be far off."}, "notes": ["The gradients are for atoms at rest. Vzz is the tensor's principal value of largest size. A coupling is the size of eQVzz/h, for the isotope's tabulated quadrupole moment Q (Stone, IAEA, INDC(NDS)-0833, 2021).", "The gradient at Ni is less sure than the known error says. In our repeats of gradients over 0.3 × 10²¹ V/m² that passed our other checks, our DFT code's and VASP's sizes differed by over a quarter at 17 of 48 sites of Ni and 12 of 44 of Ir, against 4% of all others."], "caution": "The crystal's structure or ground state is in some doubt; see the notes after the results.", "values": {"sites": {"Ba": {"Vzz_1e21_V_per_m2": -10.0, "asymmetry": 0.7, "isotope": "137Ba", "quadrupole_coupling_size_MHz": 57.2, "highest_NQR_line_MHz": 30.8}, "Ni": {"Vzz_1e21_V_per_m2": -14.8, "asymmetry": 0.23, "isotope": "61Ni", "quadrupole_coupling_size_MHz": 57.9, "highest_NQR_line_MHz": 29.2}, "S": {"Vzz_1e21_V_per_m2": -10.5, "asymmetry": 0.18, "Vzz_axis": "at 86° to its shortest bond (to Ni)", "isotope": "33S", "quadrupole_coupling_size_MHz": 17.6, "highest_NQR_line_MHz": 8.87}}}, "structure": {"cell": {"a": 6.734, "b": 10.799, "c": 5.276}, "sites": [["Ba", "4c", 0, 0.3482, 0.25], ["Ni", "4a", 0, 0, 0], ["S", "8g", 0.2236, 0.0897, 0.25]], "relaxed_in": "r²SCAN", "starting_structure": "a calculated one from the Alexandria database"}, "ground_state": {"method": "r²SCAN", "program": "our DFT code", "energy_above_hull_meV_per_atom": 23, "magnetic_order": "none"}, "notes_on_the_results": {"notes": ["By Löwdin's projections, S's p orbital along the axis of Vzz holds 1.72 electrons, and the two across it 1.51 each on average. These counts move charge from anions to cations, so they compare only between sites with like neighbours, and to about 0.03 electron. In our tests such counts followed large changes of a gradient, but not always those of about 10%.", "The remaining notes are on the crystal's structure and ground state.", "In r²SCAN, a gap as narrow as this crystal's is often half the real one, or less."]}, "run_times": {"this_property": ["Our DFT code, r²SCAN single point with electric field gradients (8 atoms, 192 k-points): 8 s on 4 vCPUs (Intel Xeon).", "Our DFT code, r²SCAN single point (8 atoms, 192 k-points): 10 s on 4 vCPUs (Intel Xeon).", "Together these used 72 vCPU-seconds."]}}